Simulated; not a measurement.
{"formula": "Sc4ZrO", "space_group": "C2/c", "property": "magnetic moments under pressure", "method": {"name": "r²SCAN, from cells of slightly less and more volume with the shape and atoms relaxed, at 0 K", "program": "dft", "known_error": "In our tests of r²SCAN on three strongly magnetic metals, the net moment's fall with pressure was within 12% of the measured one in two of them, but three times too small in YFe₂, and in 29 crystals whose d ln m/d ln V was 1 or more, another meta-GGA found no magnetic order in half, and typically differed by a factor of two in the rest."}, "caution": "The crystal's structure or ground state is in some doubt; see the notes after the results.", "structure": {"cell": {"a": 14.348, "b": 5.662, "c": 6.083, "beta": 105.02}, "sites": [["Sc", "8f", 0.1001, 0.0929, 0.9423], ["Sc", "8f", 0.2025, 0.4362, 0.6631], ["Zr", "4e", 0, 0.4018, 0.25], ["O", "4c", 0.25, 0.25, 0]], "relaxed_in": "r²SCAN", "starting_structure": "a calculated one from the Alexandria database"}, "values": {"log_moment_slope_with_log_volume": 0.72, "hydrostatic_bulk_modulus_GPa": 83.8}, "ground_state": {"method": "r²SCAN", "program": "dft", "energy_above_hull_meV_per_atom": 25, "magnetic_order": "antiferromagnetic", "kind_of_order_is_decided_in_this_method": false}, "notes_on_the_results": {"notes": ["With 2% less and more volume (steps of 0.02 in ln V), and the shape and atoms relaxed, in the same magnetic order, the pressure changes by +1.74 and −1.62 GPa, which is a bulk modulus of 83.8 GPa. Each 1% of volume changes a by 0.36%, b by 0.30% and c by 0.35%, and the angles too.", "The integral of the spin density's size, which is 0.27 μB per atom, changes by −1.20% when squeezed and by +1.69% when stretched, so d ln m/d ln V is 0.72.", "The remaining notes are on the crystal's structure and ground state.", "The magnetic order is undecided, since the lowest states are too close to rank with confidence. DFT often gives a metal weak moments that the real one lacks, so this one's may not be real."]}, "run_times": {"this_property": ["r²SCAN relaxation in a fixed cell, 9 runs (24 atoms, 196 k-points, spin-polarised): from 2.2 min (2 steps) to 6.3 min (4 steps) on 16 vCPUs (AMD EPYC), summing to 40 min."]}}